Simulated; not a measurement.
{"formula": "Mg4PtSi2", "space_group": "R-3m", "property": "plasma frequency and Fermi velocity", "method": {"name": "r²SCAN", "program": "The DFT code and BoltzTraP2 26.3.1", "known_error": "In our tests on 28 metals, its plasma frequencies missed the measured ones by 13% in the median and were mostly too high, most of all in the magnets Fe and FeSn, at 1.7 and 2.6 times the measured."}, "notes": ["BoltzTraP2 interpolated the bands from 169 irreducible k-points. The sums over the Fermi surface are at 300 K, without spin–orbit coupling. The plasma frequency is Drude's, unscreened. All electrons are taken to have one mean free path λ, which isn't calculated. Correlations that make electrons heavier are left out."], "structure": {"cell": {"a": 4.397, "c": 25.255}, "sites": [["Mg", "6c", 0, 0, 0.2023], ["Mg", "6c", 0, 0, 0.3769], ["Pt", "3a", 0, 0, 0], ["Si", "6c", 0, 0, 0.0938]], "relaxed_in": "r²SCAN", "starting_structure": "a calculated one from the Alexandria database"}, "values": {"plasma_frequency_eV": 4.56, "rms_fermi_velocity_1e5_m_per_s": 6.59, "resistivity_times_mean_free_path_1e-16_ohm_m2": 16.2, "lowest_plasma_frequency_eV": 3.99, "highest_plasma_frequency_eV": 4.81, "resistivity_times_mean_free_path_along_best_axis_1e-16_ohm_m2": 14.9, "resistivity_times_mean_free_path_along_worst_axis_1e-16_ohm_m2": 19.8}, "ground_state": {"method": "r²SCAN", "program": "dft", "energy_above_hull_meV_per_atom": 106, "magnetic_order": "none"}, "notes_on_the_results": {"notes": ["The plasma frequency is 4.81 eV in the ab plane and 3.99 along c, with a root mean square of 4.56. On their own k-mesh, these sums have 0.37 states per eV and atom at the Fermi level.", "The resistivity times λ is 14.9 × 10⁻¹⁶ Ω m² in the ab plane and 19.8 along c, with a harmonic mean of 16.2."]}, "run_times": {"this_property": ["r²SCAN single point with band energies, 2 runs (7 atoms, 392 k-points): 8 s (bands at 66 k-points) and 10 s (bands at 169 k-points) on 4 vCPUs (AMD EPYC).", "r²SCAN single point with band energies (7 atoms, 392 k-points, bands at 320 k-points): 5 s on 16 vCPUs (AMD EPYC).", "BoltzTraP2, band interpolation and Boltzmann transport, 2 runs (7 atoms): 7 s (5 bands, 66 irreducible k-points) and 8 s (6 bands, 169 irreducible k-points) on 4 vCPUs (AMD EPYC).", "Together these used 3.5 vCPU-minutes."]}}